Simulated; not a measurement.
{"formula": "SrTe", "space_group": "Fm-3m", "property": "point defect", "of": {"defect": "N on Te's site"}, "method": {"name": "r²SCAN+rVV10 supercell at one k-point, searched from several starting structures in PBEsol, corrected for its size, and set against HSE06's band edges", "program": "VASP 6.6.1, with our DFT code for the band edges and the permittivity, and pydefect 0.10.1 for the correction", "known_error": "Twenty-four acceptors' levels were 0.26 eV from measured ones on average, and mostly too deep, and localised holes were up to 0.8 eV too deep; formation energies were 0.5 eV off for Schottky and Frenkel pairs, nearly all in halides, and a like calculation of neutral oxygen vacancies was 0.8 eV off."}, "notes": ["Charges from +3 to −1 were calculated, in a supercell of 54 atoms whose images lie 14.1 Å apart. There, at one mean-value k-point, away from Γ, VASP relaxed 17 defect structures with PBEsol, and then, with r²SCAN+rVV10, the best at each charge that the defect held. A relaxation stops, often at its first step in the second functional, once it is predicted to gain under 4 meV more in the first or 8 meV in the second, and that gain is counted. One that runs out of steps may have up to 50 meV left. The size correction (after Kumagai and Oba) uses a static permittivity of 10.2.", "N₂ is taken as no richer than at 1000 K and 1 bar, and all else is at 0 K.", "The remaining notes are on the crystal's structure and ground state.", "The gap in r²SCAN+rVV10 is typically 20 to 30% too narrow, by our tests.", "With spin–orbit coupling a gap in r²SCAN+rVV10 is usually too narrow, so it needn't be nearer the real one than the gap without."], "caution": "Some of these results are doubtful; see the notes after them.", "structure": {"cell": {"a": 6.666}, "sites": [["Sr", "4a", 0, 0, 0], ["Te", "4b", 0.5, 0.5, 0.5]], "relaxed_in": "r²SCAN+rVV10", "starting_structure": "a calculated one from the Materials Project"}, "values": {"host_band_gap_eV": 2.45, "stable_charges": [2, 0, -1], "further_charges_may_be_stable": true, "transition_levels": [{"charges": "+2/0", "above_valence_band_eV": null, "below_conduction_band_eV": null}, {"charges": "0/-1", "above_valence_band_eV": 0.92, "below_conduction_band_eV": 1.53, "kind": "hole localised at the defect"}], "formation_energy_with_fermi_level_at_valence_band_top_eV": {"+2": 1.8, "+1": 2.22, "0": 2.56, "-1": 3.49}, "formation_energy_with_fermi_level_in_mid_gap_eV": 2.26, "growth_for_these_energies": {"favours_the_defect": "most", "chemical_potentials_from_elements_at_0_K_eV": {"N": -1.03, "Te": -3.27}, "in_equilibrium_with": ["N₂ gas at 1000 K and 1 bar", "solid Sr₆N₂Te₃ (structure by analogy)"]}, "unpaired_electrons": {"+2": 1, "0": 1, "-1": 0}, "capture_of_a_carrier": {"charge_before": 0, "captures": "electron", "zero_phonon_line_eV": 1.52, "relaxation_energy_eV": 0.6, "mean_phonon_energy_meV": 14, "huang_rhys_factor": 43.0, "classical_barrier_to_nonradiative_capture_eV": 0.35, "emission_peak_if_radiative_eV": 0.92, "emission_width_at_300_K_eV": 0.42}}, "ground_state": {"method": "r²SCAN+rVV10", "program": "our DFT code", "energy_above_hull_meV_per_atom": 0, "magnetic_order": "none"}, "notes_on_the_results": {"notes": ["Aligned by the mean electrostatic potential, HSE06's valence-band top lies 0.26 eV below r²SCAN+rVV10's, and its conduction-band bottom 0.13 eV above r²SCAN+rVV10's, whose gap is 2.05 eV with the supercell's settings. These values leave out spin–orbit coupling, which narrows the ground state's gap by 0.27 eV. Unless it is said below, a deep level stays put while those edges move, so its depth changes by that edge's shift.", "The level (+2/0) isn't settled, since if the localised hole comes out too deep, it comes out too near the valence band. The crossing (+2/−1) doesn't depend on that, and lies 0.56 eV above the valence-band top. At the level (0/−1) the hole is localised on a single N (one with 6 Sr neighbours). Its energy is taken from the orbital that it empties, in the distorted cell with that orbital filled, since r²SCAN would spread it out, and moves with the valence-band top from r²SCAN to HSE06.", "At a charge of −1, it has 6 Sr at 2.80 to 2.87 Å, where Te had 6 Sr at 3.33 Å. At a charge of +2, with one unpaired electron and 82% of the atoms' spin on one N, it has 1 Te at 2.03 Å and 2 Sr at 2.50 Å, where Te had 6 Sr at 3.33 Å (of which 4 Sr are now 4.34 to 5.81 Å away), and lies 2.7 Å off the site. At a charge of 0 the defect has the localised hole. 80% of its orbital is on one N. The N's 6 bonds to Sr, of 2.80 to 2.87 Å, lengthen by between 0.07 and 0.27 Å.", "At a charge of +1 it or the atoms near it can rearrange, but the best such structure that was found misses being stable by 0.04 eV where it comes nearest: it has 1 Te at 2.09 Å and 3 Sr at 2.45 to 2.52 Å, where Te had 6 Sr at 3.33 Å (of which 4 Sr are now 4.16 to 6.29 Å away), and lies 3.3 Å off the site.", "At a charge of 0 the defect can capture an electron from the conduction-band bottom, which frees 1.52 eV. The atoms then move, by 4.9 amu^½ Å in mass-weighted distance, and give 0.60 eV to phonons, so the emission peaks at 0.92 eV. Of that relaxation, 0.15 eV is the correction for the cell's size, mostly for the ions' polarisation beyond it. The motion and its forces are only those within the cell. By the forces that set off that motion, the phonons' mean energy is 14 meV, and so the Huang–Rhys factor is 43. That makes the band 0.22 eV wide at half its height in the cold, and 0.42 eV at 300 K. The two states' parabolas cross 0.35 eV up, which is the classical barrier to capture without light. Any error in HSE06's gap passes into these energies. Stiff modes rule the phonons' mean energy, so the Huang–Rhys factor is a lower bound. In our tests in GaN, this method's emission peaks were 0.15 to 0.9 eV too low.", "These numbers aren't settled, and are only for information. Counted from the valence-band top, the runs put the level (+2/0) at 0.38 eV.", "At a charge of +2 it has moved so far that it is really an interstitial beside a vacancy. Only the nearest neighbours are listed, so longer bonds may be left out. HSE06 often makes so wide a gap too narrow, by a few tenths of an eV or, in the widest, by over 2 eV, so levels may lie further from one edge or both than is given, and one just inside the true gap may be missed. The edges' error also passes into the formation energies of charged states, and of those with a shallow or localised carrier."]}, "run_times": {"this_property": ["Our DFT code, r²SCAN single point, 2 runs (2 atoms): 5 s (8×8×8 k-mesh) and 6 s (5×5×5 k-mesh) on 4 vCPUs (AMD EPYC).", "Our DFT code, r²SCAN single point with band energies, 4 runs (2 atoms): from 4 s (5×5×5 k-mesh, bands at 6 k-points) to 6 s (5×5×5 k-mesh, bands at 12 k-points) on 4 vCPUs (AMD EPYC), summing to 21 s.", "Our DFT code, HSE06 single point with band energies (2 atoms, 5×5×5 k-mesh, bands at 1 k-point): 5 s on 16 vCPUs (AMD EPYC).", "Our DFT code, r²SCAN DFPT Γ-point phonons, permittivity and Born charges with their ground state (2 atoms, 6×6×6 k-mesh, further k-points of its own for the field's response): 11 s on 4 vCPUs (AMD EPYC).", "pydefect, finite-size charge corrections, 24 runs: 2 to 3 s each on 4 vCPUs, summing to 59 s.", "Its runs, timed or not, include those on the perfect crystal, and any on an element, but not those behind its hull of competing phases."]}}